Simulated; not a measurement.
{"material": "amorphous SiO₂/largely crystalline HfO₂ with an oxide layer of Sc, at 10.9×10¹⁴ cations/cm²", "family": "thinner and thicker dipole layers between amorphous silica and largely crystalline hafnia", "design": {"dopant": "Sc", "codopant": null, "share": 50, "cations": 12}, "added_cations_1e14_per_cm2": {"Sc": 10.88}, "method": "Learned potentials made this structure. NEP89 quenched the two films, and PET-MAD relaxed them, and then, with every mass set to 25 u, melted the middle of the stack at 5000 K, held it at 3200 K for 4.5 ps, cooled it to 1400 K in 9 ps and then to 100 K, and relaxed it. r²SCAN at 500 eV (PAW, Γ point, dipole correction) then relaxed it for up to 12 steps, towards 0.12 eV/Å. Atoms tagged 0 stayed where the potentials put them, and those tagged 2 moved as one body. The undoped stacks' and crystalline oxides' values were calculated beforehand in the DFT code, with the same PAW files. A threshold shift is the vacuum step of a blank, which is the same stack with a layer of HfO₂, less this stack's. The blank's layer has as many cations as this one. What HSE06 adds to the blank is taken from a blank with eight. No cell was tested for whether bonds still join the silica to the hafnia.", "check_against_measurements": "At this dose the method failed its check. With La, Al and Y, mean shifts from the blank were 0.37 V off, where predicting no shift gives 0.29, though the three came out in the measured order. From the stack with no layer, which wasn't the check's zero, they were 0.20 V off. The measured values were interpolated or scaled from other doses, and the other elements and quantities are unchecked at this one. Measured with Sc alone, in other stacks: −0.05 V for a whole film of its oxide, with fixed charge taken out (Adachi et al., ECS Transactions 11(4), 157, 2007).", "limits": "There is no silicon channel, gate metal or fixed charge, and the layer was put at the interface by hand. The potentials have no explicit long-range electrostatics. PET-MAD's energies favour large dipoles more than r²SCAN's do, so it probably exaggerates differences between layers. The slab's free faces can set its gap. The melt's height is fixed by an assumed volume for each oxide, which the added thickness mostly repeats.", "note": "This is one small glass. Its step scatters from glass to glass by 0.6 to 1.2 V, depending on the layer, so only the mean of many is a prediction. A state's shares are as the DFT code divides it among the atoms, and another division would give other shares.", "zero_of_the_shifts": "The blank only adds HfO₂ to HfO₂, which should shift nothing, yet its vacuum step lies 0.41 ± 0.05 V from that of the stack with no layer, for an unknown cause. So the zero of these shifts is unsure by about that much, and those from the blank were mostly more negative than the measured ones. This layer's mean shift is negative from the blank and positive from the stack with no layer, so the calculation doesn't show which way it moves a threshold.", "threshold_shift_of_all_cells_V": {"mean": -0.152, "standard_error": 0.078, "cells": 127, "mean_from_the_stack_with_no_layer": 0.263}, "r2SCAN": {"vacuum_step_hafnia_less_silica_eV": -0.126, "slab_gap_eV": 4.091, "highest_filled_state_shares": {"O": 0.94, "Si": 0.0, "Hf": 0.02, "Sc": 0.04}, "lowest_empty_state_shares": {"O": 0.21, "Si": 0.03, "Hf": 0.0, "Sc": 0.76}, "threshold_shift_V": -1.126, "largest_force_left_eV_per_angstrom": 0.073, "dopants": {"Sc": {"effective_coordination_number": 4.65, "oxygen_bond_angstrom": 2.061, "share_of_its_oxygens_on_Si": 0.24, "share_of_its_oxygens_on_Hf": 0.73}}, "Si_O_Si_bridges": 43, "oxygens_on_one_Si": 10, "O_O_bonds": 0}, "structure_from_the_learned_potentials": {"cell_angstrom": [10.5, 10.5, 30.0], "elements": "O O O O Si O O Si Si Si O O Si O O O O Si Si O O O O O Si Si O Si O O O O O Si Si Si O Si Si Si Si O O O O O O Si O O O O O O O O O O Si Si Si O O Si O O Si O O O Si O O O Hf O O Hf O O O Hf O O Hf O Hf Hf O O O O Hf Hf Hf O O O Hf Hf O O O O O O O Hf Hf Hf Hf O O Hf Hf O O O O Hf O O Hf Hf O Hf O Hf O O O Hf O O O O O O Hf O O O O O Sc O Sc O Sc Sc O Sc O O O O O Sc Sc O O Sc O O O O O O O O Sc Sc Sc Sc", "tags": "010010111110011101101110100110101000000001110010011010100001000001101110212112121222212221121112211222222211111112221111121121121212121222221211111111111111111111111111111111", "positions_angstrom": [[6.782, 2.084, 7.62], [7.739, 8.344, 10.875], [2.41, 1.189, 8.418], [6.141, 0.869, 5.38], [0.126, 5.323, 12.837], [6.708, 7.78, 6.649], [2.868, 6.99, 11.617], [8.977, 1.288, 11.958], [10.112, 5.563, 9.886], [7.332, 9.163, 12.27], [2.637, 3.065, 12.302], [4.824, 8.987, 5.501], [7.979, 6.825, 7.067], [5.014, 2.13, 12.017], [4.757, 6.114, 9.978], [0.006, 6.961, 12.903], [10.348, 5.186, 8.302], [2.596, 0.357, 9.84], [8.57, 7.347, 9.975], [9.706, 1.882, 8.023], [1.745, 0.872, 11.09], [7.607, 8.253, 13.584], [10.274, 7.279, 10.162], [5.014, 4.557, 7.817], [5.345, 0.768, 11.208], [10.426, 5.354, 6.687], [1.465, 5.712, 6.235], [8.028, 3.622, 13.724], [2.06, 9.313, 9.531], [2.702, 5.34, 8.513], [8.492, 5.716, 10.205], [10.083, 3.88, 6.13], [7.976, 2.44, 12.531], [9.359, 0.531, 8.857], [7.016, 2.098, 6.007], [4.957, 0.007, 6.109], [5.346, 5.989, 5.559], [6.513, 0.741, 8.477], [1.21, 9.049, 8.141], [5.143, 7.518, 6.168], [9.977, 2.309, 6.476], [5.462, 7.277, 12.26], [0.826, 9.544, 12.683], [9.377, 4.482, 13.389], [9.336, 6.486, 6.191], [7.905, 10.429, 8.496], [4.076, 0.176, 10.399], [2.366, 6.455, 7.386], [0.948, 1.643, 6.141], [5.978, 10.068, 12.094], [6.321, 1.19, 10.0], [7.331, 5.355, 7.256], [1.33, 4.916, 13.822], [8.602, 1.874, 5.667], [3.975, 3.564, 10.033], [1.222, 7.476, 7.931], [6.362, 3.542, 5.607], [3.753, 7.246, 7.032], [2.174, 0.802, 6.821], [4.363, 6.381, 11.557], [5.979, 4.816, 6.537], [10.334, 9.829, 8.416], [5.356, 10.391, 7.706], [4.13, 4.898, 9.134], [1.809, 9.721, 6.793], [0.353, 4.942, 11.182], [4.041, 3.41, 11.661], [3.577, 0.885, 6.001], [9.315, 1.104, 10.369], [4.476, 4.87, 12.241], [1.196, 0.64, 12.619], [8.545, 7.534, 8.387], [7.672, 5.499, 22.793], [3.611, 3.765, 15.532], [2.42, 6.618, 23.09], [2.512, 1.596, 20.943], [7.566, 4.375, 19.079], [9.422, 1.366, 23.091], [6.971, 10.039, 16.995], [7.67, 8.025, 22.601], [6.87, 4.714, 13.803], [4.17, 4.034, 24.19], [4.162, 2.777, 22.607], [5.921, 7.99, 24.553], [2.42, 1.369, 23.091], [5.647, 4.303, 20.585], [5.922, 6.616, 23.085], [4.17, 9.283, 24.188], [2.423, 5.184, 24.62], [7.768, 1.788, 18.834], [1.626, 9.004, 18.523], [0.667, 8.024, 22.604], [0.662, 7.91, 17.098], [2.582, 0.249, 19.198], [4.073, 3.016, 20.477], [5.924, 5.182, 24.613], [0.668, 2.775, 22.608], [5.928, 2.082, 17.077], [6.052, 0.532, 18.656], [5.922, 1.367, 23.09], [9.421, 2.739, 24.561], [2.418, 7.991, 24.559], [5.92, 10.431, 24.616], [2.422, 10.433, 24.617], [4.17, 0.252, 22.797], [7.67, 2.774, 22.605], [5.922, 5.156, 17.25], [9.378, 5.442, 19.266], [7.617, 2.919, 20.541], [0.682, 2.848, 20.482], [4.032, 8.098, 20.434], [9.132, 4.901, 17.183], [0.713, 1.173, 19.305], [0.67, 9.28, 24.188], [7.671, 9.279, 24.186], [9.422, 10.429, 24.618], [2.408, 6.82, 20.882], [9.674, 1.092, 17.206], [5.904, 7.182, 20.841], [9.311, 0.347, 19.147], [9.429, 6.807, 20.941], [7.671, 0.25, 22.799], [2.22, 3.194, 14.239], [5.965, 5.761, 19.227], [9.42, 7.988, 24.556], [0.762, 8.2, 20.446], [9.468, 4.07, 20.711], [7.672, 4.033, 24.186], [5.959, 1.672, 20.88], [9.42, 5.182, 24.615], [0.622, 4.138, 18.75], [0.671, 4.031, 24.192], [2.345, 4.105, 20.696], [5.92, 2.742, 24.558], [4.128, 6.667, 18.873], [0.671, 0.248, 22.798], [0.673, 5.497, 22.799], [2.42, 2.741, 24.563], [9.423, 6.616, 23.086], [4.162, 8.027, 22.603], [9.29, 1.605, 20.935], [4.17, 5.501, 22.798], [4.219, 1.597, 19.004], [0.486, 6.736, 18.961], [1.226, 7.933, 11.569], [4.903, 6.752, 15.281], [6.256, 6.592, 13.912], [1.978, 1.081, 13.979], [4.019, 5.63, 16.496], [7.944, 8.233, 20.585], [3.633, 4.06, 18.413], [0.463, 4.44, 16.729], [2.523, 0.964, 17.164], [9.421, 0.008, 14.89], [7.693, 6.965, 18.845], [8.042, 2.877, 15.207], [9.574, 9.017, 18.04], [2.298, 5.474, 19.194], [7.991, 8.289, 17.242], [10.388, 1.605, 12.669], [8.492, 10.301, 12.38], [0.816, 0.704, 15.969], [1.036, 9.124, 15.605], [7.394, 9.85, 19.593], [9.391, 7.574, 15.94], [2.432, 9.388, 20.809], [0.854, 2.813, 15.686], [1.836, 6.056, 16.866], [4.544, 9.62, 19.205], [9.72, 9.419, 20.624], [9.883, 8.708, 14.29], [8.146, 0.935, 15.99], [3.925, 2.484, 17.154], [7.314, 3.76, 17.067]]}, "structure_after_r2SCAN": {"cell_angstrom": [10.5, 10.5, 30.0], "elements": "O O O O Si O O Si Si Si O O Si O O O O Si Si O O O O O Si Si O Si O O O O O Si Si Si O Si Si Si Si O O O O O O Si O O O O O O O O O O Si Si Si O O Si O O Si O O O Si O O O Hf O O Hf O O O Hf O O Hf O Hf Hf O O O O Hf Hf Hf O O O Hf Hf O O O O O O O Hf Hf Hf Hf O O Hf Hf O O O O Hf O O Hf Hf O Hf O Hf O O O Hf O O O O O O Hf O O O O O Sc O Sc O Sc Sc O Sc O O O O O Sc Sc O O Sc O O O O O O O O Sc Sc Sc Sc", "tags": "010010111110011101101110100110101000000001110010011010100001000001101110212112121222212221121112211222222211111112221111121121121212121222221211111111111111111111111111111111", "positions_angstrom": [[6.782, 2.084, 7.62], [7.874, 8.413, 10.86], [2.41, 1.189, 8.418], [6.141, 0.869, 5.38], [0.224, 5.247, 12.789], [6.708, 7.78, 6.649], [3.051, 6.975, 11.674], [8.956, 1.33, 11.915], [10.156, 5.546, 9.889], [7.35, 9.156, 12.262], [2.66, 3.129, 12.194], [4.824, 8.987, 5.501], [7.979, 6.825, 7.067], [5.008, 2.068, 12.028], [4.797, 6.111, 9.938], [0.233, 6.878, 12.855], [10.348, 5.186, 8.302], [2.582, 0.356, 9.825], [8.64, 7.357, 9.976], [9.706, 1.882, 8.023], [1.671, 0.924, 10.99], [7.716, 8.236, 13.54], [10.342, 7.26, 10.137], [5.014, 4.557, 7.817], [5.328, 0.702, 11.218], [10.426, 5.354, 6.687], [1.465, 5.712, 6.235], [8.125, 3.597, 13.619], [2.084, 9.297, 9.511], [2.702, 5.34, 8.513], [8.546, 5.73, 10.233], [10.083, 3.88, 6.13], [7.986, 2.567, 12.323], [9.359, 0.531, 8.857], [7.016, 2.098, 6.007], [4.957, 0.007, 6.109], [5.346, 5.989, 5.559], [6.513, 0.741, 8.477], [1.21, 9.049, 8.141], [5.143, 7.518, 6.168], [9.977, 2.309, 6.476], [5.728, 7.159, 12.176], [0.782, 9.492, 12.47], [9.306, 4.618, 13.163], [9.336, 6.486, 6.191], [7.905, 10.429, 8.496], [4.037, 0.146, 10.423], [2.366, 6.455, 7.386], [0.948, 1.643, 6.141], [5.922, 9.953, 12.06], [6.288, 1.149, 10.002], [7.331, 5.355, 7.256], [1.254, 4.685, 13.895], [8.602, 1.874, 5.667], [4.032, 3.54, 9.995], [1.222, 7.476, 7.931], [6.362, 3.542, 5.607], [3.753, 7.246, 7.032], [2.174, 0.802, 6.821], [4.528, 6.337, 11.547], [5.979, 4.816, 6.537], [10.334, 9.829, 8.416], [5.356, 10.391, 7.706], [4.13, 4.898, 9.134], [1.809, 9.721, 6.793], [0.473, 4.907, 11.126], [4.107, 3.386, 11.619], [3.577, 0.885, 6.001], [9.332, 1.083, 10.356], [4.647, 4.812, 12.19], [1.148, 0.58, 12.503], [8.545, 7.534, 8.387], [7.882, 5.186, 22.523], [3.739, 3.591, 15.379], [2.63, 6.305, 22.82], [2.76, 1.298, 20.652], [7.725, 4.017, 18.686], [9.632, 1.054, 22.821], [7.132, 9.811, 16.628], [7.88, 7.712, 22.331], [6.955, 4.592, 14.103], [4.38, 3.722, 23.92], [4.372, 2.465, 22.337], [6.13, 7.678, 24.283], [2.63, 1.057, 22.821], [5.94, 3.973, 20.376], [6.132, 6.304, 22.815], [4.379, 8.971, 23.918], [2.633, 4.871, 24.35], [7.918, 1.356, 18.723], [1.942, 8.69, 18.268], [0.877, 7.712, 22.334], [0.899, 7.655, 16.886], [2.848, -0.032, 18.937], [4.319, 2.706, 20.23], [6.133, 4.87, 24.343], [0.878, 2.463, 22.339], [6.242, 1.916, 16.772], [6.284, 0.207, 18.324], [6.131, 1.054, 22.82], [9.631, 2.427, 24.291], [2.628, 7.679, 24.289], [6.13, 10.118, 24.346], [2.631, 10.12, 24.347], [4.38, -0.06, 22.528], [7.88, 2.462, 22.336], [6.098, 5.108, 16.937], [9.546, 5.152, 18.976], [7.777, 2.636, 20.269], [0.888, 2.559, 20.206], [4.221, 7.807, 20.167], [9.332, 4.729, 16.872], [0.949, 0.86, 19.048], [0.88, 8.967, 23.918], [7.881, 8.967, 23.916], [9.631, 10.117, 24.348], [2.593, 6.527, 20.61], [9.805, 0.856, 17.046], [6.097, 6.854, 20.564], [9.537, 0.07, 18.977], [9.626, 6.484, 20.676], [7.881, -0.063, 22.529], [2.323, 2.991, 14.144], [6.14, 5.432, 18.972], [9.63, 7.676, 24.286], [0.954, 7.926, 20.195], [9.632, 3.756, 20.389], [7.882, 3.72, 23.916], [6.142, 1.354, 20.669], [9.63, 4.87, 24.345], [0.836, 3.863, 18.468], [0.881, 3.719, 23.923], [2.552, 3.796, 20.44], [6.129, 2.43, 24.288], [4.311, 6.405, 18.599], [0.881, -0.064, 22.528], [0.883, 5.184, 22.53], [2.629, 2.429, 24.293], [9.632, 6.303, 22.816], [4.372, 7.714, 22.334], [9.538, 1.319, 20.693], [4.38, 5.188, 22.528], [4.504, 1.313, 18.72], [0.663, 6.454, 18.705], [1.376, 7.869, 11.506], [4.893, 6.706, 15.029], [6.417, 6.55, 13.917], [2.081, 0.936, 13.773], [4.17, 5.514, 16.3], [8.138, 7.88, 20.344], [4.005, 3.822, 18.269], [0.656, 4.261, 16.454], [2.779, 0.751, 16.933], [9.682, -0.126, 14.722], [7.914, 6.615, 18.613], [8.378, 2.686, 14.95], [9.916, 8.792, 17.863], [2.498, 5.182, 18.974], [8.208, 8.153, 17.193], [10.375, 1.589, 12.642], [8.338, 10.437, 12.404], [0.964, 0.473, 15.866], [1.228, 8.895, 15.395], [7.617, 9.336, 19.078], [9.541, 7.393, 15.806], [2.631, 9.101, 20.564], [0.997, 2.547, 15.569], [2.066, 5.821, 16.654], [4.772, 9.334, 18.969], [9.873, 9.107, 20.431], [10.039, 8.536, 14.21], [8.322, 0.768, 15.774], [4.219, 2.269, 16.929], [7.476, 3.747, 16.593]]}, "run_times": ["melt and quench of 2 cells with the learned potential PET-MAD, 64 runs (174 atoms): 2,165 to 7,647 s each on 4 vCPUs (AMD EPYC, Intel Xeon).", "r²SCAN relaxation, 128 runs (174 atoms): 92 to 1,336 s each on 16 vCPUs (AMD EPYC, Intel Xeon).", "HSE06 single point, 4 runs (174 atoms): 486 to 856 s each on 16 vCPUs (AMD EPYC, Intel Xeon)."]}